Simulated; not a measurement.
{"formula": "CrZn3", "space_group": "Cmcm", "property": "relaxed structure and formation energy", "method": {"name": "r²SCAN", "program": "dft", "known_error": "On magnetic metals in our tests, it missed measured formation enthalpies by 0.08 eV per atom and volumes by 2% on average. Its competing phases and elements may have used any of our builds. Put on one zero, their energies agreed within 0.13 meV per atom in nine of ten, but about one magnetic run in fifty ended in another state."}, "notes": ["A learned potential took the relaxation's first steps, and DFT finished it. No distortion of lower symmetry was looked for, except any that an order of spins or orbitals brings, so the crystal may be unstable against one.", "The hull is built from a list of measured and predicted phases of these elements, in the same method. Most of those were relaxed by a learned potential and then loosely by DFT, which in a few left the potential's cell as it was.", "In our tests the cohesive energies of 22 transition metals missed by 0.4 eV per atom on average, and a compound carries its elements' errors in proportion.", "The states at the Fermi level are averaged over about 0.1 eV.", "A label such as Zn1 counts that element's sites, in the structure's order.", "The formation energy is relative to antiferromagnetic bcc Cr and hcp Zn.", "r²SCAN puts the magnetic metals Cr, Fe and Co too low in energy beside many of their compounds, so one that has been made can seem unstable, most of all where that element is among its competing phases. In our tests, the formation energies of CoSb, Co₂P, Zr₂Co, HfCo₂, FeGe, FeSi and Cr₃Si lay about 0.1 to 0.2 eV per atom above measured ones, but those of Pt's alloys with Cr or Fe (CrPt₃, FePt, FePt₃ and Fe₃Pt) lay about as far below.", "r²SCAN can give a metal moments that are too large, or that the real one lacks, and can choose the wrong order."], "values": {"formation_energy_eV_per_atom": -0.021, "energy_above_hull_meV_per_atom": 64, "cohesive_energy_eV_per_atom": 2.0, "band_gap_eV": 0.0, "states_at_fermi_level_per_eV_per_atom": 0.36, "unenhanced_sommerfeld_coefficient_mJ_per_K2_per_mol_of_atoms": 0.85, "density_g_per_cm3": 7.26, "volume_Å3_per_atom": 14.19, "magnetic_order": "antiferromagnetic", "kind_of_order_is_decided_in_this_method": true, "net_moment_μB_per_formula_unit": 0.0, "dimensions_of_bonding": 3, "is_polar": false, "nearest_neighbours_Å": {"Zn–Zn": 2.67, "Cr–Zn": 2.69}, "neighbours": {"Cr": "12 Zn at 2.69 to 2.77 Å [anticuboctahedron]", "Zn1": "4 Cr (2 at 2.69 and 2 at 2.73 Å) and 8 Zn (4 at 2.70, 2 at 2.71 and 2 at 2.80 Å) [anticuboctahedron]", "Zn2": "8 Zn at 2.67 to 2.80 Å and 4 Cr (2 at 2.70, 1 at 2.74 and 1 at 2.77 Å) [anticuboctahedron]"}, "shortest_distances_of_other_pairs_Å": {"Cr–Cr": 3.79}, "lowest_mixture_of_other_formulas": [{"formula": "CrZn2", "space_group": "P6_3/mmc", "share_of_atoms": 0.75, "formation_energy_eV_per_atom": -0.114, "structure_is_by_analogy": true}, {"formula": "Zn", "share_of_atoms": 0.25}], "energy_above_that_mixture_meV_per_atom": 64}, "structure": {"cell": {"a": 5.456, "b": 9.564, "c": 4.352}, "sites": [["Cr", "4c", 0, 0.1724, 0.25], ["Zn", "4c", 0, 0.6624, 0.25], ["Zn", "8g", 0.2542, 0.4194, 0.25]], "relaxed_in": "r²SCAN", "before_relaxation": {"source": "a calculated one from the Open Quantum Materials Database", "space_group": "Cmcm", "cell": {"a": 5.583, "b": 9.355, "c": 4.331}, "sites": [["Cr", "4c", 0, 0.1629, 0.25], ["Zn", "4c", 0, 0.6674, 0.25], ["Zn", "8g", 0.2496, 0.4142, 0.25]]}}, "notes_on_the_results": {"notes": ["Another structure of this formula, one built by analogy with a form of MnZn₃, in space group P6_3/mmc, is level with the crystal, and has nearly the same volume."]}, "run_times": {"relaxation_and_ground_state": ["The learned potential PET-OMat, first guess at the structure, which DFT may not use (8 atoms): 14 s on 4 vCPUs (AMD EPYC).", "r²SCAN single point, 4 runs (8 atoms, spin-polarised): from 8 s (384 k-points, light settings) to 15 s (96 k-points) on 4 vCPUs, summing to 45 s.", "r²SCAN single point, 5 runs (16 atoms, spin-polarised): from 6 s to 20 s (both of those: 192 k-points, light settings) on 16 vCPUs, summing to 61 s.", "r²SCAN relaxation, 5 runs (spin-polarised): from 9 s (8 atoms, 320 k-points, 6 steps) to 18 s (16 atoms, 180 k-points, 5 steps) on 16 vCPUs (AMD EPYC), summing to 65 s.", "r²SCAN single point with band energies (16 atoms, 392 k-points, bands at 192 k-points, spin-polarised): 17 s on 16 vCPUs (AMD EPYC).", "Together these used 42 vCPU-minutes."]}}